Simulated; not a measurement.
{"formula": "La5CoGa", "space_group": "C2/c", "property": "relaxed structure and formation energy", "method": {"name": "r²SCAN", "program": "dft", "known_error": "On alloys and other crystals with few anions or none in our tests, it missed measured formation enthalpies by 0.05 eV per atom and volumes by 1.5% on average. Its competing phases and elements may have used any of our builds. Put on one zero, their energies agreed within 0.13 meV per atom in nine of ten, but about one magnetic run in fifty ended in another state."}, "notes": ["A learned potential took the relaxation's first steps, and DFT finished it. No distortion of lower symmetry was looked for, except any that an order of spins or orbitals brings, so the crystal may be unstable against one.", "The hull is built from a list of measured and predicted phases of these elements, in the same method. Most of those were relaxed by a learned potential and then loosely by DFT, which in a few left the potential's cell as it was.", "In our tests the cohesive energies of 22 transition metals missed by 0.4 eV per atom on average, and a compound carries its elements' errors in proportion.", "The states at the Fermi level are averaged over about 0.1 eV.", "A label such as La1 counts that element's sites, in the structure's order.", "The formation energy is relative to double hcp La, ferromagnetic fcc Co (lower in r²SCAN than its usual form) and α-Ga.", "Our list of phases has no other structure of this formula, so none was compared.", "r²SCAN puts the magnetic metals Cr, Fe and Co too low in energy beside many of their compounds, so one that has been made can seem unstable, most of all where that element is among its competing phases. In our tests, the formation energies of CoSb, Co₂P, Zr₂Co, HfCo₂, FeGe, FeSi and Cr₃Si lay about 0.1 to 0.2 eV per atom above measured ones, but those of Pt's alloys with Cr or Fe (CrPt₃, FePt, FePt₃ and Fe₃Pt) lay about as far below."], "caution": "Some of these results are doubtful; see the notes after them.", "values": {"formation_energy_eV_per_atom": -0.146, "energy_above_hull_meV_per_atom": 99, "cohesive_energy_eV_per_atom": 4.03, "band_gap_eV": 0.0, "states_at_fermi_level_per_eV_per_atom": 0.83, "unenhanced_sommerfeld_coefficient_mJ_per_K2_per_mol_of_atoms": 1.94, "density_g_per_cm3": 6.53, "volume_Å3_per_atom": 29.92, "magnetic_order": "ferromagnetic", "kind_of_order_is_decided_in_this_method": false, "net_moment_μB_per_formula_unit": 0.22, "dimensions_of_bonding": 3, "is_polar": false, "nearest_neighbours_Å": {"La–Co": 2.46, "La–Ga": 3.1}, "neighbours": {"La1": "2 Co at 2.93 Å, 1 Ga at 3.10 Å and 8 La at 3.30 to 3.85 Å", "La2": "1 Co at 2.46 Å, 2 Ga at 3.31 and 3.49 Å and 7 La at 3.46 to 3.85 Å", "La3": "1 Co at 2.99 Å, 2 Ga at 3.19 and 3.58 Å and 6 La at 3.30 to 3.77 Å", "Co": "6 La (2 at 2.46, 2 at 2.93 and 2 at 2.99 Å, the nearest two 180° apart)", "Ga": "9 La at 3.10 to 3.58 Å"}, "lowest_mixture_of_other_formulas": [{"formula": "La8CoGa3", "space_group": "P6_3mc", "share_of_atoms": 0.571, "formation_energy_eV_per_atom": -0.391, "structure_is_by_analogy": true}, {"formula": "La4Co", "space_group": "I4_1/amd", "share_of_atoms": 0.397, "formation_energy_eV_per_atom": -0.05, "structure_is_from": "Alexandria"}, {"formula": "LaCo", "space_group": "P6_3/mmc", "share_of_atoms": 0.032, "formation_energy_eV_per_atom": -0.07, "structure_is_from": "our own calculations"}], "energy_above_that_mixture_meV_per_atom": 99}, "structure": {"cell": {"a": 10.338, "b": 7.205, "c": 11.677, "beta": 105.55}, "sites": [["La", "4e", 0, 0.0412, 0.25], ["La", "8f", 0.103, 0.309, 0.5415], ["La", "8f", 0.2373, 0.2143, 0.1405], ["Co", "4a", 0, 0, 0], ["Ga", "4e", 0, 0.472, 0.25]], "relaxed_in": "r²SCAN", "before_relaxation": {"source": "a calculated one from the Alexandria database", "space_group": "C2/c", "cell": {"a": 10.301, "b": 7.277, "c": 11.638, "beta": 105.99}, "sites": [["La", "4e", 0, 0.0349, 0.25], ["La", "8f", 0.1053, 0.3151, 0.543], ["La", "8f", 0.2366, 0.2085, 0.1402], ["Co", "4a", 0, 0, 0], ["Ga", "4e", 0, 0.4645, 0.25]]}}, "notes_on_the_results": {"notes": ["Its moments are too faint for the states to be ranked, so the kind of order isn't decided.", "DFT often gives a metal weak moments that the real one lacks, so this one's may not be real."]}, "run_times": {"relaxation_and_ground_state": ["The learned potential PET-OMat, first guess at the structure, which DFT may not use (14 atoms): 7 s on 4 vCPUs (AMD EPYC).", "r²SCAN single point, 2 runs (14 atoms): 20 s (72 k-points, light settings) and 34 s (24 k-points, spin-polarised) on 4 vCPUs.", "r²SCAN single point, 10 runs (14 atoms, spin-polarised): from 22 s (72 k-points, light settings) to 1.9 min (256 k-points) on 16 vCPUs (Intel Xeon), summing to 8.6 min.", "r²SCAN relaxation, 2 runs (14 atoms, 96 k-points, spin-polarised, 7 steps): 1.9 to 2.4 min each on 16 vCPUs (Intel Xeon).", "r²SCAN single point with band energies (14 atoms, 256 k-points, bands at 202 k-points, spin-polarised): 7.7 min on 16 vCPUs (Intel Xeon).", "Together these used 5.6 vCPU-hours."]}}